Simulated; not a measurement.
{"formula": "Y3Pd2Au3", "space_group": "P-62m", "property": "orbital make-up of the electronic states", "method": {"name": "r²SCAN, with Löwdin's projections of the states", "program": "our DFT code", "known_error": "In our tests on 61 crystals, our DFT code and VASP agreed within 0.05 eV on a centre and 1 point on a share nine times in ten, but another choice of orbitals often changes a share by 10 to 60% of itself, and typically moves a centre by 0.1 eV, or by 0.3 for an early metal's d and 0.7 for a metal's p."}, "notes": ["Our DFT code projects the states on free atoms' orbitals, made orthogonal by Löwdin's method, and our own script averages over energy, so counts and shares are approximate.", "A shell's centre is the mean energy of the middle 80% of its filled states, over all its element's atoms, and its marks are the means around their 10% and 90% points. Its count includes its share of the bonds, so a formally empty shell has one too.", "Energies are from the Fermi level, and states are counted down to −12 eV, or −17 for Y 4d. A shell may have gaps between its marks, so its centre is a mean and needn't be a level. Weight in a distant band can pull a mark far out, and the centre too.", "Densities of states are of both spins, and are converged to about 5%, except beside narrow peaks and in dips. Those at the Fermi level are averaged over about 0.1 eV, so beside a steep edge they take in its tail.", "The rest of the states lies in shells that aren't named, such as most elements' outer s, or in no orbital, as between the atoms. Most metals' empty p shells aren't projected on, so their neighbours' counts and shares take in part of that weight.", "The d shell of Y is wide enough to take in part of the neighbours' states, so its weight in the filled states and at the Fermi level can be too high.", "These states are calculated without spin–orbit coupling, which would split Au 5d."], "structure": {"cell": {"a": 7.307, "c": 3.676}, "sites": [["Y", "3f", 0.3902, 0, 0], ["Pd", "2d", "1/3", "2/3", 0.5], ["Au", "3g", 0.764, 0, 0.5]], "relaxed_in": "r²SCAN", "starting_structure": "a calculated one from the Alexandria database"}, "values": {"filled_shells": {"Y 4d": {"electrons_per_atom": 2.0, "centre_eV": -2.89, "lower_mark_eV": -5.6, "upper_mark_eV": -0.3}, "Pd 4d": {"electrons_per_atom": 9.3, "centre_eV": -3.52, "lower_mark_eV": -5.0, "upper_mark_eV": -2.5}, "Au 5d": {"electrons_per_atom": 9.6, "centre_eV": -4.89, "lower_mark_eV": -5.8, "upper_mark_eV": -3.4}}, "states_at_the_fermi_level_per_eV_per_atom": 0.62, "mean_states_per_eV_per_atom_in_ranges_from_the_fermi_level": {"−1.5 to 0 eV": 0.37, "−0.3 to 0 eV": 0.48, "0 to 0.3 eV": 0.71, "0 to 1.5 eV": 0.67}, "shares_at_the_fermi_level_percent": {"Y 4d": 60, "Pd 4d": 5, "Au 5d": 4, "the rest": 30}, "states_at_the_fermi_level_per_eV_per_atom_of_its_element": {"Y 4d": 1.0, "Pd 4d": 0.12, "Au 5d": 0.071}}, "ground_state": {"method": "r²SCAN", "program": "our DFT code", "energy_above_hull_meV_per_atom": 14, "magnetic_order": "none"}, "notes_on_the_results": {"notes": ["Within 1.5 eV of the Fermi level the density of states, per eV and atom and averaged over about 0.1 eV, is highest (0.83) at the upper end of that range. Within 1.5 eV of the Fermi level it is lowest (0.30) at −0.75 eV."]}, "run_times": {"this_property": ["Our DFT code, r²SCAN single point with density of states (8 atoms, 360 k-points, 2,178-point k-mesh for the density of states): 71 s on 4 vCPUs (AMD EPYC)."]}}